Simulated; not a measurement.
{"formula": "C17H17ClN2O3", "space_group": "P-1", "property": "band gap", "method": {"name": "HSE06, without phonons or spin–orbit coupling, but for the values that name the coupling", "program": "dft", "known_error": ""}, "notes": ["Coordinates of k are in the reciprocal axes of the conventional cell."], "caution": "The crystal's structure or ground state is in some doubt; see the notes after the results.", "values": {"band_gap_eV": 3.48, "gap_type": "direct", "valence_top_at": "zone-boundary point k = (0.5, −0.5, 0.5)", "conduction_bottom_at": "zone-boundary point k = (0.5, −0.5, 0.5)", "least_direct_gap_eV": 3.48, "band_gap_with_spin_orbit_eV": 3.48}, "structure": {"cell": {"a": 8.297, "b": 9.509, "c": 11.107, "alpha": 112.41, "beta": 97.36, "gamma": 106.4}, "sites": [["C", "2i", 0.0124, 0.4633, 0.2704], ["C", "2i", 0.1009, 0.9589, 0.3169], ["C", "2i", 0.0781, 0.1029, 0.6707], ["C", "2i", 0.1038, 0.5289, 0.8399], ["C", "2i", 0.1259, 0.2681, 0.6715], ["C", "2i", 0.1493, 0.6498, 0.9719], ["C", "2i", 0.1649, 0.3999, 0.8151], ["C", "2i", 0.1788, 0.8751, 0.6742], ["C", "2i", 0.1951, 0.0293, 0.665], ["C", "2i", 0.2527, 0.6448, 0.0776], ["C", "2i", 0.3127, 0.2299, 0.1803], ["C", "2i", 0.3006, 0.1063, 0.235], ["C", "2i", 0.2668, 0.3942, 0.922], ["C", "2i", 0.2786, 0.2976, 0.611], ["C", "2i", 0.311, 0.5158, 0.0527], ["C", "2i", 0.307, 0.4174, 0.5648], ["C", "2i", 0.3934, 0.2189, 0.6141], ["H", "2i", 0.0132, 0.2681, 0.6091], ["H", "2i", 0.0404, 0.3517, 0.2312], ["H", "2i", 0.0449, 0.533, 0.6456], ["H", "2i", 0.045, 0.8035, 0.661], ["H", "2i", 0.1001, 0.7486, 0.9914], ["H", "2i", 0.1368, 0.5654, 0.3114], ["H", "2i", 0.2083, 0.1826, 0.0887], ["H", "2i", 0.2378, 0.8042, 0.604], ["H", "2i", 0.3079, 0.3419, 0.2556], ["H", "2i", 0.2855, 0.7403, 0.179], ["H", "2i", 0.3148, 0.9961, 0.1647], ["H", "2i", 0.3139, 0.2943, 0.9033], ["H", "2i", 0.3976, 0.155, 0.3307], ["H", "2i", 0.4372, 0.2593, 0.155], ["H", "2i", 0.3915, 0.5101, 0.1343], ["H", "2i", 0.3867, 0.8263, 0.4136], ["H", "2i", 0.4094, 0.666, 0.4484], ["O", "2i", 0.1271, 0.0579, 0.2573], ["O", "2i", 0.2137, 0.9141, 0.3545], ["O", "2i", 0.3586, 0.0965, 0.6526], ["N", "2i", 0.3212, 0.5173, 0.5265], ["N", "2i", 0.4555, 0.755, 0.4183], ["Cl", "2i", 0.3004, 0.9232, 0.8412]], "relaxed_in": "r²SCAN+rVV10", "starting_structure": "a measured one from the Crystallography Open Database"}, "ground_state": {"method": "r²SCAN+rVV10", "program": "dft", "energy_above_hull_meV_per_atom": 246, "band_gap_eV": 2.64, "magnetic_order": "none"}, "notes_on_the_results": {"notes": ["The conduction bands are as low at the zone-boundary point k = (0.5, 0, 0), to within 0.01 eV.", "Spin–orbit coupling doesn't change the gap in r²SCAN on this structure, and so is taken not to change HSE06's.", "The remaining notes are on the crystal's structure and ground state.", "The crystal's relaxation moved far from the starting structure.", "Its volume ends 8% smaller than in the measured structure from which it began. The calculation leaves out thermal and zero-point expansion."]}, "run_times": {"this_property": ["HSE06 single point with band energies (80 atoms, 12 k-points, bands at 7 k-points): 50 s on 32 vCPUs (Intel Xeon).", "r²SCAN single point, 2 runs (80 atoms): 20 s (60 k-points) and 29 s (12 k-points) on 16 vCPUs.", "r²SCAN single point with band energies, 2 runs (80 atoms, 12 k-points): 35 s (bands at 81 k-points) and 62 s (bands at 70 k-points) on 16 vCPUs.", "r²SCAN+SOC single point with band energies (80 atoms, 12 k-points, with a search for the band edges over many further k-points): 24 s on 16 vCPUs (AMD EPYC).", "Together these used 72 vCPU-minutes.", "Of these, the runs added for a study of the band edges with spin–orbit coupling (methods run: r²SCAN, r²SCAN+SOC) used 45 vCPU-minutes.", "A calculation may also rest on runs that weren't added for it."]}}